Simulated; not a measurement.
{"formula": "Nb6TeSe2", "space_group": "C2/m", "property": "relaxed structure and formation energy", "method": {"name": "r²SCAN+rVV10", "program": "dft", "known_error": "On layered crystals in our tests, it missed measured formation enthalpies by 0.08 eV per atom and volumes by 1.9% on average. Its competing phases and elements may have used any of our builds. Put on one zero, their energies agreed within 0.13 meV per atom in nine of ten, but about one magnetic run in fifty ended in another state."}, "notes": ["A learned potential took the relaxation's first steps, and DFT finished it. No distortion of lower symmetry was looked for, except any that an order of spins or orbitals brings, so the crystal may be unstable against one.", "The values with spin–orbit coupling rest on a further run, with no atom moved. All the others leave it out.", "The hull is built from a list of measured and predicted phases of these elements, in the same method. Most of those were relaxed by a learned potential and then loosely by DFT, which in a few left the potential's cell as it was.", "In our tests the cohesive energies of 22 transition metals missed by 0.4 eV per atom on average, and a compound carries its elements' errors in proportion.", "The states at the Fermi level are averaged over about 0.1 eV.", "A label such as Nb1 counts that element's sites, in the structure's order.", "The formation energy is relative to bcc Nb, trigonal Te and trigonal Se.", "Our list of phases has no other structure of this formula, so none was compared."], "values": {"formation_energy_eV_per_atom": -0.532, "energy_above_hull_meV_per_atom": 8, "cohesive_energy_eV_per_atom": 5.93, "band_gap_eV": 0.0, "states_at_fermi_level_per_eV_per_atom": 0.66, "unenhanced_sommerfeld_coefficient_mJ_per_K2_per_mol_of_atoms": 1.56, "density_g_per_cm3": 7.72, "volume_Å3_per_atom": 20.14, "magnetic_order": "none", "formation_energy_with_spin_orbit_eV_per_atom": -0.532, "band_gap_with_spin_orbit_eV": 0.0, "states_at_fermi_level_with_spin_orbit_per_eV_per_atom": 0.67, "dimensions_of_bonding": 2, "is_polar": false, "nearest_neighbours_Å": {"Nb–Se": 2.65, "Nb–Nb": 2.82, "Nb–Te": 2.83}, "neighbours": {"Nb1 and Nb4": "3 Se at 2.65 to 2.67 Å, 1 Te at 2.85 to 2.87 Å and 9 Nb at 2.90 to 3.43 Å", "Nb2": "13 Nb at 2.85 to 3.42 Å and 1 Te at 3.09 Å", "Nb3 and Nb6": "1 Se at 2.80 Å and 13 Nb at 2.82 to 3.42 Å", "Nb5": "2 Se at 2.67 Å, 2 Te at 2.83 Å and 9 Nb at 2.90 to 3.43 Å", "Te": "5 Nb at 2.83 to 3.09 Å", "Se1 and Se2": "5 Nb at 2.65 to 2.80 Å"}, "lowest_mixture_of_other_formulas": [{"formula": "Nb2Se", "space_group": "C2/m", "share_of_atoms": 0.667, "formation_energy_eV_per_atom": -0.636, "structure_is_from": "the Materials Project"}, {"formula": "Nb7Te6", "space_group": "P-1", "share_of_atoms": 0.241, "formation_energy_eV_per_atom": -0.485, "structure_is_from": "the Materials Project"}, {"formula": "Nb", "share_of_atoms": 0.093}], "energy_above_that_mixture_meV_per_atom": 8}, "structure": {"cell": {"a": 14.502, "b": 4.826, "c": 10.359, "beta": 90.82}, "sites": [["Nb", "4i", 0.0823, 0, 0.2704], ["Nb", "4i", 0.0837, 0, 0.5761], ["Nb", "4i", 0.2489, 0, 0.4282], ["Nb", "4i", 0.2535, 0, 0.731], ["Nb", "4i", 0.4146, 0, 0.2678], ["Nb", "4i", 0.4173, 0, 0.5702], ["Te", "4i", 0.0876, 0, 0.8747], ["Se", "4i", 0.2467, 0, 0.1578], ["Se", "4i", 0.4195, 0, 0.8403]], "relaxed_in": "r²SCAN+rVV10", "before_relaxation": {"source": "a guess, made by putting other elements into another crystal's structure, and relaxing or resizing it with learned potentials", "space_group": "C2/m", "cell": {"a": 14.585, "b": 4.855, "c": 10.619, "beta": 91.13}, "sites": [["Nb", "4i", 0.0799, 0, 0.2741], ["Nb", "4i", 0.0838, 0, 0.5756], ["Nb", "4i", 0.2485, 0, 0.4298], ["Nb", "4i", 0.2546, 0, 0.7259], ["Nb", "4i", 0.4133, 0, 0.2722], ["Nb", "4i", 0.4182, 0, 0.5697], ["Te", "4i", 0.0897, 0, 0.869], ["Se", "4i", 0.244, 0, 0.1674], ["Se", "4i", 0.4209, 0, 0.8334]]}}, "notes_on_the_results": {"notes": ["Through its 0 to 2 Te and 0 to 3 Se, each Nb shares edges with 0 to 4 Nb, and corners with 4 to 8 Nb (Nb–Se/Te–Nb 58 to 130°).", "The strongest bonds, judged by their lengths, form layers, and the shortest contact between those is Te–Te at 3.66 Å.", "No lower state came from starting with parallel or opposed spins. The first, coarse run had moments, which died in the relaxation."]}, "run_times": {"relaxation_and_ground_state": ["The learned potential PET-MAD, first guess at the structure, which DFT may not use (18 atoms): 10 s on 4 vCPUs (AMD EPYC).", "r²SCAN+rVV10 single point, 11 runs (18 atoms): from 9 s (96 k-points, light settings) to 67 s (96 k-points, spin-polarised, light settings) on 16 vCPUs, summing to 4.2 min.", "r²SCAN+rVV10 relaxation, 3 runs (18 atoms): from 56 s (240 k-points, 6 steps) to 74 s (108 k-points, spin-polarised, 9 steps) on 16 vCPUs (Intel Xeon), summing to 3.4 min.", "r²SCAN+rVV10 single point with band energies (18 atoms, 128 k-points, bands at 194 k-points): 54 s on 16 vCPUs (Intel Xeon).", "r²SCAN+rVV10 single point with density of states (18 atoms, 48 k-points, 384-point k-mesh for the density of states): 13 s on 16 vCPUs (Intel Xeon).", "r²SCAN+rVV10+SOC single point with density of states (18 atoms, 48 k-points, 384-point k-mesh for the density of states): 85 s on 16 vCPUs (Intel Xeon).", "Together these used 2.7 vCPU-hours."]}}